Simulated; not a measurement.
{"formula": "LaNiZn", "space_group": "C2/m", "property": "optical response and colour of a metal", "method": {"name": "r²SCAN", "program": "dft", "known_error": "In our tests on 21 metals, its reflectance near 633 nm missed the measured one by 4 percentage points in the median, but by 19 to 28 in copper, TiN and AuAl₂, and in an earlier test by 38 in VN."}, "notes": ["The spectrum is that of independent particles, without local fields or spin–orbit coupling. The free electrons' damping isn't calculated, but taken as 0.1 eV. The transitions between bands are smeared by 0.1 eV, and their lifetimes, which would smooth peaks and dips, are left out.", "A reflectance is a flat surface's at normal incidence, and the colour is that of its mirror reflection in daylight. They and ε are means over polarisations. The film is free-standing and has that mean ε, and the sunlight is AM1.5G. The sphere is far smaller than the wavelength, and a value for a range is a mean over photon energy. The dip is the lowest clear local minimum from 390 to 750 nm, and its place is only rough.", "r²SCAN misplaces the f levels of La, so the transitions from or to them are unreliable.", "The lowest plasmon is taken as the first energy at which ε₁ rises through zero with an ε₂ under 2, or under 5 if that zero is sharp. The strongest peak of energy loss can lie far higher. Over 8 eV ε₁ often grazes zero, so the plasmon can be many eV wide, and another zero could have counted. Its energy hasn't been tested against measurement."], "values": {"unscreened_plasma_energy_of_free_electrons_eV": 3.3, "least_unscreened_plasma_energy_over_polarisations_eV": 2.88, "polarisation_of_plasmon_and_onset": "in the direction in which the crystal conducts best", "lowest_plasmon_eV": 12.25, "interband_onset_eV": null, "reflectance_percent": {"450 nm": 52, "550 nm": 53, "633 nm": 59, "650 nm": 60}, "permittivity_at_633_nm": {"ε1": -4.1, "ε2": 18}, "dip_in_reflectance": {"wavelength_nm": 510, "reflectance_percent": 50}, "interband_ε2": {"0.5 eV": 67, "0.75 eV": 49, "1 eV": 37, "1.25 eV": 31, "1.5 eV": 26, "2 eV": 17, "3 eV": 14, "5 eV": 5.5}, "plasmonic_quality_−ε1/ε2_at_633_nm": 0.24, "colour_CIELAB": {"L*": 78, "a*": 5, "b*": 2, "C*": 5}, "sunlight_absorbed_by_an_opaque_piece_percent": 40, "daylight_through_a_10_nm_film_percent": 28, "width_of_hyperbolic_range_eV": 0.0, "absorption_of_a_small_sphere_in_water_um2_per_um3": {"400 to 700 nm": 17, "700 to 1350 nm": 4.9}, "mean_interband_ε2_from_800_to_2500_nm": 40}, "structure": {"cell": {"a": 11.343, "b": 4.288, "c": 5.108, "beta": 100.26}, "sites": [["La", "4i", 0.1185, 0, 0.3105], ["Ni", "4i", 0.2085, 0, 0.8686], ["Zn", "4i", 0.3996, 0, 0.1917]], "relaxed_in": "r²SCAN", "starting_structure": "a calculated one from the Open Quantum Materials Database"}, "ground_state": {"method": "r²SCAN", "program": "dft", "energy_above_hull_meV_per_atom": 0, "magnetic_order": "none"}, "notes_on_the_results": {"notes": ["The free electrons' plasma energy is 3.30 eV (3.6 at 40° from c, 3.4 along b and 2.9 at 30° from a). The plasmon is given for light polarised in the direction in which the crystal conducts best. That polarisation's ε₁ first rises through zero at 1.18 eV, but with an ε₂ of 32 that is too damped to count as a plasmon. The lowest zero that is sharp, or has little loss, is the plasmon at 12.25 eV.", "For light polarised in the direction in which the crystal conducts best, the ε₂ of the transitions between bands is already over 1 at 0.3 eV, the lowest energy that is looked at, so no onset is given. A clear window, in which it stays under 1 just above the plasmon, is looked for only where the plasmon lies under 5 eV.", "At 633 nm, by axis, ε is −10 + 19i at 48° from a, −7.7 + 12i along b and 5.6 + 21i at 37° from c. Depending on the polarisation, the reflectance runs from 52 to 65%, a contrast of 13 points.", "The absorption of a small sphere of it in water has no strong, clear peak between 0.5 and 5 eV, but rises to 80 μm² per μm³ by 5 eV. The sphere's plasmon needs ε₁ near −3.5 and a small ε₂.", "From 0.97 eV to 2.65 eV, ε₁ is negative for one polarisation and positive for another, and that is the widest of several such stretches. But to count as hyperbolic it has to be larger in size than ε₂ in both, and no such range is 0.05 eV wide. Within that stretch it comes nearest at 1.88 eV, where ε is −9.2 + 13i along b and 5.7 + 20i at 39° from c."]}, "run_times": {"this_property": ["r²SCAN single point with independent-particle optics (6 atoms, 540 k-points, 112 bands, k·p interpolation between the k-points): 98 s on 4 vCPUs (AMD EPYC)."]}}